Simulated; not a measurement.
{"formula": "LiMgPS4", "space_group": "I-4", "property": "spin–orbit splittings at the band edges", "method": {"name": "r²SCAN with spin–orbit coupling", "program": "dft", "known_error": "In our tests on 11 semiconductors with no atom heavier than tellurium, r²SCAN's split-off energies were typically 5% under the measured ones (in Carrier and Wei, arXiv:cond-mat/0403409), while its gaps are usually too narrow, and its spin splittings have had only one test against measurement (Sakano et al., arXiv:1205.3005)."}, "notes": ["The bands, and so the gap, were made self-consistent with spin–orbit coupling, with no atom moved.", "Coordinates of k are in the reciprocal axes of the conventional cell.", "The remaining notes are on the crystal's structure and ground state.", "The gap in r²SCAN is typically 20 to 30% too narrow, by our tests."], "caution": "The crystal's structure or ground state is in some doubt; see the notes after the results.", "structure": {"cell": {"a": 5.999, "c": 8.88}, "sites": [["Li", "2a", 0, 0, 0], ["Mg", "2b", 0, 0, 0.5], ["P", "2c", 0, 0.5, 0.25], ["S", "8g", 0.2055, 0.2907, 0.1318]], "relaxed_in": "r²SCAN", "starting_structure": "a calculated one, made by putting other elements into a structure from the Materials Project or the Crystallography Open Database and relaxing it with the learned potential PET-OMat"}, "values": {"r²SCAN_gap_without_the_coupling_eV": 3.1, "r²SCAN_gap_with_the_coupling_eV": 3.1, "valence_top_at": "zone-boundary point k = (0.5, 0.5, 0)", "conduction_bottom_at": "zone-boundary point k = (0, 0, 1)", "valence_spin_splitting_meV": 0, "valence_spin_splitting_coefficient_α_eV_Å": "under 0.05", "conduction_spin_splitting_meV": 0, "conduction_spin_splitting_coefficient_α_eV_Å": "under 0.05"}, "ground_state": {"method": "r²SCAN", "program": "dft", "energy_above_hull_meV_per_atom": 18, "magnetic_order": "none"}, "notes_on_the_results": {"notes": ["Without the coupling, neither edge is a threefold level that lies clear of the other bands, so no split-off energy is given.", "Spins at the valence edge: the band's two branches lie within 1 meV of each other. Near the zone-boundary point k = (0.5, 0.5, 0) they have no splitting that is linear in k, or one with a coefficient under 0.05 eV Å. The fit gives about 0.008, which is too small to be resolved here.", "Spins at the conduction edge: the band's two branches lie within 1 meV of each other. Near the zone-boundary point k = (0, 0, 1) they have no splitting that is linear in k, or one with a coefficient under 0.05 eV Å.", "The remaining notes are on the crystal's structure and ground state.", "Another structure of this formula, one built by analogy with a form of LiMgPO₄, in space group Pnma, lies 13 meV per atom below the crystal."]}, "run_times": {"this_property": ["r²SCAN+SOC single point with band energies (7 atoms, 4×4×4 k-mesh, with a search for the band edges over many further k-points): 5 s on 16 vCPUs (AMD EPYC)."]}}